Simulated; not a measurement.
{"fragment": "F", "formula": "F", "covered_by": "AlF*, 10 in the cell, or 9.9 a nm²", "face": "Rh(111)", "about": "Part of a network of reactions for the thermal atomic layer deposition of Rh on itself. The slab was cut from the crystal at rev-vdW-DF2's lattice (a = 3.811 Å), and is 6.6 Å thick, with its lowest 50% of atoms held. In rev-vdW-DF2's tests of this slab with Cl, CO and an adatom, a finer k-mesh than the energies' moved an energy of adsorption by up to 0.01 eV (0.6%), a wider cell (where the site was the same) by 0.04 eV (2.1%), and more held layers by 0.06 eV (3.0%), where the percentages are of those energies' mean size. The clean slab has no moment in rev-vdW-DF2, but r²SCAN+rVV10 has a magnetic state that is 3 meV an atom lower, which isn't used.", "method": "Plane-wave PAW DFT in our DFT code. rev-vdW-DF2 made the structures and vibrations, from starts that learned potentials proposed, and r²SCAN+rVV10, optB88-vdW and RPBE are single points on those structures. optB88-vdW is close kin to rev-vdW-DF2, so their agreement shows little. RPBE has no dispersion, so it binds large fragments too weakly, to the slab and to each other. A star marks what is adsorbed. Energies are electronic, with no zero-point energy unless they say so. PET-MAD ran with D3 dispersion. The slab is Rh64, with its lowest 32 atoms held, in a cell of 1.01 nm² by 22.5 Å, with a dipole correction. Its k-mesh is 2×2 shifted for structures and 3×3 shifted for energies, which are extrapolated from a Gaussian smearing of 0.2 eV. Each energy had a search for lower electronic states. rev-vdW-DF2's also tested for a magnet, and the other methods have spin only where it found one. In a bond or a structure the slab's atoms are marked (s) and the layer's (l), and z is from the slab's highest atom under the layer alone. Atoms count as bonded within 1.22 times the sum of their covalent radii plus 0.1 Å, and hollows of different stacking aren't told apart. Wavenumbers are with the slab held still, so by the reduced mass the stretch of a bond to one of its atoms is too low, by up to about half where that atom is much the lighter. The layer is held still too, so the stretch of a heavy atom's bond to one of its light atoms can be several times too low. The layer's copies are spectators, and whatever the equation names is added to them. Every structure has that same count, which stay whole on the slab but are arranged anew, and its energy is taken against the layer alone, as its own search arranged it, which needn't be the lowest way. What is added can squeeze the spectators into the rest of a small cell, which can cost more than on a wide face at this coverage. Only a metal atom that is added, bare or in a complex, may bond to spectators, and not if one of its ligands is their like. Any other bond to one counts as another species, and so as another step. Whether such a layer would form, or last at a process's temperature, isn't tested here.", "the_layer_alone_in_rev-vdW-DF2": {"copies_by_their_bonds": {"Al to 3 Rh": 10}, "contacts_of_bonding_length_between_copies": {"Al–F": 9, "Al–Al": 14}}, "known_errors": ["Against 9 binding energies of H, O and small molecules on Ru, Rh and Ir, derived from measurements, the mean absolute error was 0.33 eV (29% of the mean size) in rev-vdW-DF2, 0.49 (43%) in r²SCAN+rVV10, 0.33 (29%) in optB88-vdW and 0.29 (25%) in RPBE. In rev-vdW-DF2, all of them were too strong. RPBE's error is mostly that of NH₃ and two alkanes, which it binds too weakly or not at all. In rev-vdW-DF2, 7 differences between them of over 0.2 eV (0.61 on average) were 25% off, and 100% had the right sign. So rev-vdW-DF2 missed our pass mark (0.2 eV and 25%, with differences under 50% off and 85% right in sign). Trends between faces are barely tested. No measured case had a halogen, a precursor or a large ligand, or was on Mo or a compound.", "That check is of clean faces. Among spectators only two values were checked, water's binding among O on Ru and CO's barrier to burning among O on Rh (with 0.44 of a layer, against the measured 0.5), and the mean absolute error was 0.18 eV (20% of the mean size) in rev-vdW-DF2, 0.33 (37%) in r²SCAN+rVV10, 0.18 (21%) in optB88-vdW and 0.27 (30%) in RPBE. These are too few for a pass.", "A lower arrangement may exist. A fragment that is no step's reactant has seldom had such a start.", "Of 161 random states and tops on covered faces, a search twice as long from another seed found one lower by over 0.1 eV for 29 (18%), by 1.12 eV at most, and only a higher one for 25. It found one for 1 of the 2 that had none.", "In 14 random cases with no spin in the narrower cells, VASP's r²SCAN+rVV10 gave the saddles' heights over their two ends within 0.008 eV of this program's on average (1.0% of their mean size), and 0.04 eV at worst."], "search": "The learned potential PET-MAD relaxed 72 starts, and then 48 changes to the lowest. One more had DFT's state on the clean face, held while the spectators settled. Some were set aside, as it bonded to a spectator (69 starts); a spectator broke up (2 starts). Another learned potential relaxed the lowest again. DFT relaxed 3 of the proposed structures.", "reaction": "F(g) → F*", "its_energy_eV": {"covered": {"rev-vdW-DF2": -2.25, "r²SCAN+rVV10": -2.11, "optB88-vdW": -2.33, "RPBE": -1.67, "range": "0.66 eV, 32% of their mean size (0.22 eV without RPBE)", "signs": "agree"}, "clean": {"rev-vdW-DF2": -3.77, "r²SCAN+rVV10": -3.75, "optB88-vdW": -3.74, "RPBE": -3.23}}, "rise_from_the_clean_face_eV": {"rev-vdW-DF2": 1.52, "r²SCAN+rVV10": 1.63, "optB88-vdW": 1.41, "RPBE": 1.56, "range": "0.22 eV, 14% of their mean size (0.22 eV without RPBE)", "signs": "agree"}, "in_rev-vdW-DF2": {"bonded": "F to 1 Rh", "bonded_on_the_clean_face": "F to 3 Rh", "bonds_to_the_slab_Å": {"F1–Rh(s)": [2.01]}, "bader_charge_e": -0.66, "work_function_eV": {"the_layer_alone": 4.93, "with_it": 5.18}, "wavenumbers_cm-1": "87 91 393", "to_the_nearest_spectators_Å": ["F1–Al(l) 3.60", "F1–Al(l) 3.60", "F1–Al(l) 3.63"], "structure_Å": "F1 0.00 0.00 1.85; Rh(s) 0.02 -0.01 -0.16; Al(l) 2.23 2.82 1.75; Al(l) -1.33 -3.34 1.75; Al(l) 1.40 -3.35 1.75"}, "doubts": ["Some of these results are doubtful; see the notes after them."], "notes_on_the_results": {"doubts": ["In rev-vdW-DF2 1 of 3 starts of F* didn't stay as they were. The lowest of those bonded to a spectator, or changed or pushed off one, 3.45 eV below the given state, which may be short-lived."]}, "run_times": ["a search for a fragment's layers with the learned potential PET-MAD (104 atoms): 2,125 s on 16 vCPUs (AMD EPYC).", "anneals by molecular dynamics, and relaxations with a learned potential, and not DFT (84 atoms): 103 s on one shared H100.", "relaxations with a learned potential, and not DFT, 2 runs (84 to 85 atoms): 1 to 4 s each on one shared H100.", "rev-vdW-DF2 relaxation of a slab in our DFT code, 8 runs (84 to 85 atoms): 51 to 386 s each on 16 vCPUs (AMD EPYC, Intel Xeon).", "rev-vdW-DF2 single point on a slab in our DFT code, with a search for lower electronic states, 3 runs (84 to 85 atoms): 18 to 315 s each on 16 vCPUs (AMD EPYC).", "a search for a fragment's poses with the learned potential PET-MAD (65 atoms): 36 s on 16 vCPUs (AMD EPYC).", "a search for a fragment's poses among spectators with the learned potential PET-MAD (85 atoms): 875 s on 16 vCPUs (Intel Xeon).", "a search for spectators' places around a held fragment with the learned potential PET-MAD (85 atoms): 192 s on 16 vCPUs (Intel Xeon).", "r²SCAN+rVV10 single point on a slab in our DFT code, with a search for lower electronic states, 2 runs (84 to 85 atoms): 143 to 157 s each on 16 vCPUs (AMD EPYC).", "optB88-vdW single point on a slab in our DFT code, with a search for lower electronic states, 2 runs (84 to 85 atoms): 48 to 56 s each on 16 vCPUs (AMD EPYC).", "RPBE single point on a slab in our DFT code, with a search for lower electronic states, 2 runs (84 to 85 atoms): 34 to 48 s each on 16 vCPUs (AMD EPYC).", "rev-vdW-DF2 force constants of an adsorbate by finite differences in our DFT code (85 atoms): 266 s on 16 vCPUs (Intel Xeon)."]}